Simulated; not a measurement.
{"formula": "LaPS4", "space_group": "P2_1/c", "property": "relaxed structure and formation energy", "method": {"name": "r²SCAN+rVV10", "program": "dft", "known_error": "On layered crystals in our tests, it missed measured formation enthalpies by 0.08 eV per atom and volumes by 1.9% on average. Its competing phases and elements may have used any of our builds. Put on one zero, their energies agreed within 0.13 meV per atom in nine of ten, but about one magnetic run in fifty ended in another state."}, "notes": ["A learned potential took the relaxation's first steps, and DFT finished it. No distortion of lower symmetry was looked for, except any that an order of spins or orbitals brings, so the crystal may be unstable against one.", "The hull is built from a list of measured and predicted phases of these elements, in the same method. Most of those were relaxed by a learned potential and then loosely by DFT, which in a few left the potential's cell as it was.", "A label such as S1 counts that element's sites, in the structure's order.", "The formation energy is relative to double hcp La, black P (measured enthalpies usually start from red P or else from white P, which lies higher) and orthorhombic S₈.", "The gap in r²SCAN+rVV10 is typically 20 to 30% too narrow, by our tests."], "values": {"formation_energy_eV_per_atom": -1.281, "energy_above_hull_meV_per_atom": 51, "cohesive_energy_eV_per_atom": 4.63, "band_gap_eV": 2.44, "gap_is_direct": false, "least_direct_gap_eV": 2.5, "density_g_per_cm3": 3.2, "volume_Å3_per_atom": 25.76, "magnetic_order": "none", "dimensions_of_bonding": 2, "is_polar": false, "nearest_neighbours_Å": {"P–S": 2.0, "La–S": 2.87}, "neighbours": {"La": "8 S (7 at 2.87 to 3.15 and 1 at 3.55 Å) [1 more S at 4.05 Å]", "P": "4 S at 2.00 to 2.08 Å", "S1": "1 P at 2.08 Å and 3 La (1 at 2.98, 1 at 3.15 and 1 at 3.55 Å)", "S2": "1 P at 2.04 Å and 2 La at 2.95 and 2.99 Å", "S3": "1 P at 2.05 Å and 2 La at 2.93 and 2.98 Å", "S4": "1 P at 2.00 Å and 1 La at 2.87 Å"}, "shortest_distances_of_other_pairs_Å": {"La–P": 3.48}, "lowest_mixture_of_other_formulas": [{"formula": "LaS2", "space_group": "Pnma", "share_of_atoms": 0.5, "formation_energy_eV_per_atom": -2.184, "structure_is_from": "the Materials Project"}, {"formula": "P4S9", "space_group": "P2_1/c", "share_of_atoms": 0.271, "formation_energy_eV_per_atom": -0.213, "structure_is_from": "the Materials Project"}, {"formula": "P4S7", "space_group": "P2_1/c", "share_of_atoms": 0.229, "formation_energy_eV_per_atom": -0.223, "structure_is_from": "the Materials Project"}], "energy_above_that_mixture_meV_per_atom": -80}, "structure": {"cell": {"a": 8.713, "b": 6.448, "c": 13.427, "beta": 124.96}, "sites": [["La", "4e", 0.074, 0.2166, 0.1657], ["P", "4e", 0.212, 0.2377, 0.4657], ["S", "4e", 0.068, 0.751, 0.5951], ["S", "4e", 0.2487, 0.5249, 0.8962], ["S", "4e", 0.2548, 0.0232, 0.8837], ["S", "4e", 0.3857, 0.2484, 0.1473]], "relaxed_in": "r²SCAN+rVV10", "before_relaxation": {"source": "a guess, made by putting other elements into another crystal's structure, and relaxing or resizing it with learned potentials", "space_group": "P2_1/c", "cell": {"a": 8.992, "b": 6.502, "c": 13.297, "beta": 122.01}, "sites": [["La", "4e", 0.0629, 0.2441, 0.1617], ["P", "4e", 0.2017, 0.2485, 0.4591], ["S", "4e", 0.0611, 0.7492, 0.5947], ["S", "4e", 0.2415, 0.5026, 0.8835], ["S", "4e", 0.2422, 0.0052, 0.8807], ["S", "4e", 0.3602, 0.2478, 0.136]]}}, "notes_on_the_results": {"notes": ["Through its 8 S, La shares edges with 4 La and 4 P, and corners with 2 La. Through its 4 S, P shares edges with 4 La.", "The strongest bonds, judged by their lengths, form layers, and the shortest contact between those is S–S at 3.58 Å.", "The crystal lies 51 meV per atom above another structure of this formula, one from the Materials Project in space group I4_1/acd. That structure has a formation energy of −1.332 eV per atom and 24.6 Å³ per atom, and is listed with 48 atoms in its primitive cell. On its own mesh of k-points, that structure's gap is 2.9 eV in r²SCAN+rVV10. The Materials Project or the COD lists a sample in that space group.", "No moments survive from a start with parallel spins.", "The band gap is indirect, from a point near k = (0.43, 0, −0.49) to Γ. The least direct gap lies at Γ. Here k is in the reciprocal axes of the conventional cell."]}, "run_times": {"relaxation_and_ground_state": ["The learned potential PET-MAD, first guess at the structure, which DFT may not use (24 atoms): 15 s on 4 vCPUs (AMD EPYC).", "r²SCAN+rVV10 single point (24 atoms, 18 k-points, spin-polarised): 11 s on 16 vCPUs (AMD EPYC).", "r²SCAN+rVV10 relaxation, 2 runs (24 atoms): 14 s (72 k-points, 2 steps) and 17 s (18 k-points, 9 steps) on 16 vCPUs (AMD EPYC).", "r²SCAN+rVV10 single point with band energies, 3 runs (24 atoms, 18 k-points): from 11 s (bands at 20 k-points) to 24 s (bands at 67 k-points) on 16 vCPUs (AMD EPYC), summing to 47 s.", "Together these used 25 vCPU-minutes."]}}